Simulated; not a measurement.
{"formula": "Ca3Al2P4", "space_group": "C2/c", "property": "Seebeck coefficient against doping and temperature", "of": {"carriers": "electrons"}, "method": {"name": "Boltzmann equation at a constant relaxation time, on r²SCAN's bands with spin–orbit coupling", "program": "The DFT code and BoltzTraP2 26.3.1"}, "notes": ["BoltzTraP2 interpolated the bands from 190 k-points that symmetry leaves distinct, and misses further points near the edges by about 1 meV.", "Each mass is that of one parabolic band with as many electrons and the same conductivity or Seebeck coefficient.", "The values without an axis are for grains of all orientations side by side. In so low a symmetry the axes are the conductivity's principal ones, which are found anew at each doping and temperature.", "While one sign of carrier conducts, the coefficient depends on how the relaxation time changes with energy, and not on its length. The second set of values has scattering in proportion to the density of states, which in doped crystals missed measurements by more, nearly always falling short, and sometimes had the wrong sign.", "Doping only moves the Fermi level in the static crystal's bands, which is crude at 10²¹ per cm³. Phonon drag and polarons are left out, and whether the crystal can be so doped or so heated isn't calculated.", "The remaining notes are on the crystal's structure and ground state.", "The gap in r²SCAN is typically 20 to 30% too narrow, by our tests."], "caution": "Some of these results are doubtful; see the notes after them.", "values": {"net_doping_per_cm3": [1e+18, 1e+19, 1e+20, 1e+21], "seebeck_coefficient_microvolt_per_K": {"300 K": [-489, -293, -116, -70], "600 K": [-593, -396, -214, -109], "900 K": [-674, -476, -287, -138]}, "seebeck_coefficient_with_scattering_by_density_of_states_microvolt_per_K": {"300 K": [-448, -254, -82, 12], "600 K": [-525, -327, -137, -2], "900 K": [-578, -380, -186, -32]}, "seebeck_coefficient_by_axis_microvolt_per_K": {"best conducting": {"300 K": [-482, -286, -110, -60], "600 K": [-575, -378, -193, -108], "900 K": [-646, -449, -259, -145]}, "second": {"300 K": [-483, -287, -111, -69], "600 K": [-594, -398, -219, -100], "900 K": [-682, -484, -317, -125]}, "third": {"300 K": [-516, -319, -136, -81], "600 K": [-627, -430, -244, -118], "900 K": [-707, -509, -296, -143]}}, "conductivity_over_relaxation_time_1e18_per_ohm_m_s": {"300 K": [0.033, 0.33, 3.3, 27], "600 K": [0.031, 0.31, 3.0, 25], "900 K": [0.027, 0.27, 2.7, 22]}, "conductivity_over_relaxation_time_by_axis_1e18_per_ohm_m_s": {"best conducting": {"300 K": [0.051, 0.51, 4.8, 29], "600 K": [0.045, 0.44, 4.2, 27], "900 K": [0.035, 0.35, 3.3, 24]}, "second": {"300 K": [0.029, 0.29, 2.7, 27], "600 K": [0.027, 0.27, 2.6, 24], "900 K": [0.024, 0.24, 2.4, 21]}, "third": {"300 K": [0.019, 0.19, 2.3, 26], "600 K": [0.023, 0.23, 2.4, 23], "900 K": [0.023, 0.23, 2.3, 20]}}, "undoped_seebeck_coefficient_microvolt_per_K": {"900 K": 220}, "undoped_seebeck_coefficient_with_scattering_by_density_of_states_microvolt_per_K": {"900 K": 576}, "undoped_seebeck_coefficient_by_axis_microvolt_per_K": {"best conducting": {"900 K": 406}, "second": {"900 K": 96}, "third": {"900 K": -144}}, "undoped_conductivity_over_relaxation_time_1e18_per_ohm_m_s": {"900 K": 0.00034}, "undoped_conductivity_over_relaxation_time_by_axis_1e18_per_ohm_m_s": {"best conducting": {"900 K": 0.00056}, "second": {"900 K": 0.00025}, "third": {"900 K": 0.0002}}, "undoped_carriers_of_each_sign_per_cm3": {"900 K": 4600000000000000.0}, "fermi_level_above_the_conduction_band_bottom_eV": {"300 K": [-0.08, -0.02, 0.07, 0.28], "600 K": [-0.22, -0.1, 0.04, 0.25], "900 K": [-0.4, -0.22, -0.03, 0.21]}, "conductivity_mass_in_electron_masses": {"300 K": [0.86, 0.86, 0.86, 1.0], "600 K": [0.9, 0.9, 0.93, 1.1], "900 K": [1.0, 1.0, 1.1, 1.3]}, "seebeck_mass_in_electron_masses": {"300 K": [0.97, 0.96, 0.93, 2.4], "600 K": [1.1, 1.1, 1.2, 2.0], "900 K": [1.3, 1.4, 1.4, 1.8]}, "highest_power_factor_over_relaxation_time_1e10_W_per_m_K2_s": {"300 K": 13, "600 K": 29, "900 K": 41}, "doping_at_that_power_factor_per_cm3": {"300 K": 1e+21, "600 K": 1e+21, "900 K": 1e+21}, "seebeck_coefficient_at_that_power_factor_microvolt_per_K": {"300 K": -70, "600 K": -109, "900 K": -140}, "with_a_coefficient_of_at_least_100_microvolt_per_K": {"highest_power_factor_over_relaxation_time_1e10_W_per_m_K2_s": {"300 K": 4.5}, "doping_at_that_power_factor_per_cm3": {"300 K": 7e+19}, "seebeck_coefficient_at_that_power_factor_microvolt_per_K": {"300 K": -139}}, "gap_of_these_bands_eV": 1.55}, "structure": {"cell": {"a": 12.631, "b": 9.821, "c": 6.46, "beta": 90.39}, "sites": [["Ca", "4e", 0, 0.0986, 0.25], ["Ca", "8f", 0.1206, 0.3708, 0.972], ["Al", "8f", 0.2037, 0.124, 0.5892], ["P", "8f", 0.1136, 0.3281, 0.4765], ["P", "8f", 0.1558, 0.0859, 0.9359]], "relaxed_in": "r²SCAN", "starting_structure": "a calculated one from the Materials Project"}, "ground_state": {"method": "r²SCAN", "program": "dft", "energy_above_hull_meV_per_atom": 0, "magnetic_order": "none"}, "notes_on_the_results": {"notes": ["The bands have a gap of 1.55 eV, against a gap of 1.56 eV without spin–orbit coupling.", "Within 0.3 eV of their bottom, the conduction bands have minima at Γ (one valley), at Γ (one valley, 0.20 eV higher) and at the zone-boundary point k = (0.5, 0.5, −0.5) (2 valleys, 0.27 eV higher). Here k is in the reciprocal axes of the conventional cell. Valleys with a barrier of under 15 meV between them count as one.", "The undoped values hang on the gap, and the coefficient above all on the assumption that electrons and holes have the same relaxation time. At 900 K they hold only for a perfect crystal, since a real one's defects can outnumber so few carriers. At 900 K the coefficient can be tens of μV/K off, since the sums count no state over 18 kT from the Fermi level. At 300 and 600 K the gap is too wide for the sums to give them.", "The highest power factor is sought among the dopings of 10¹⁷ to 10²¹ per cm³ that give the coefficient the carriers' own sign, and leave the Fermi level within 0.5 eV of the gap. At 300 and 600 K it is still rising at one of those limits. At 300 K its coefficient is under 100 μV/K in size, so the carriers' own conduction of heat would leave a poor thermoelectric."], "on_the_method": {"known_error": "In our only tests with gaps over 1 eV in r²SCAN, on three oxides and TiCoSb, whose gaps reach 2.2 eV, it fell short of all 14 measured coefficients, typically by a third."}}, "run_times": {"this_property": ["r²SCAN+SOC single point with band energies, 3 runs (18 atoms, 24 k-points): from 24 s (bands at 30 k-points) to 43 s (bands at 112 k-points) on 16 vCPUs (AMD EPYC), summing to 1.7 min.", "BoltzTraP2, band interpolation and Boltzmann transport (18 atoms, 11 bands, 190 irreducible k-points): 4 s on 4 vCPUs (AMD EPYC).", "BoltzTraP2, band interpolation and search for valleys (18 atoms, 11 bands, 190 irreducible k-points): 3 s on 4 vCPUs (AMD EPYC).", "Together these used 28 vCPU-minutes."]}}